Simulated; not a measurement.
{"formula": "Li2FeI4", "space_group": "P-42m", "property": "magnetic ground state among collinear orders", "method": {"name": "r²SCAN+U+rVV10 (U = 2.5 eV on Fe)", "program": "dft", "known_error": "On oxides and halides with a U in our tests, it told rightly whether a magnet has a net moment or is an antiferromagnet in 158 of 184, missed measured ordered moments by 0.3 μB on average, and gave an order to 10 of 11 that really have none. Its competing phases and elements may have used any of our builds. Put on one zero, their energies agreed within 0.13 meV per atom in nine of ten, but about one magnetic run in fifty ended in another state."}, "notes": ["The moments are spins alone, and a site's is that within a sphere whose radius is about 0.4 of its atom's shortest bond.", "The values with spin–orbit coupling rest on a further run, with no atom moved and the spins started along c. All the others leave it out.", "In our tests on five chlorides and bromides, the gap in r²SCAN with a U was up to 1.5 eV too narrow.", "With spin–orbit coupling a gap in r²SCAN+U+rVV10 is usually too narrow, so it needn't be nearer the real one than the gap without."], "caution": "Some of these results are doubtful; see the notes after them.", "structure": {"cell": {"a": 6.256, "c": 6.164}, "sites": [["Li", "2e", 0.5, 0, 0], ["Fe", "1b", 0.5, 0.5, 0.5], ["I", "4n", 0.2476, 0.2476, 0.2621]], "relaxed_in": "r²SCAN+U+rVV10 (U = 2.5 eV on Fe)", "starting_structure": "a calculated one, made by putting other elements into a structure from the Materials Project or the Crystallography Open Database and relaxing it with the learned potential PET-OMat"}, "values": {"magnetic_order": "antiferromagnetic", "kind_of_order_is_decided_in_this_method": true, "net_moment_μB_per_formula_unit": 0.0, "site_moments_μB": {"Fe": [3.61, -3.61]}, "with_spin_orbit": {"sizes_of_spin_moments_μB": {"Fe": 3.61}}, "without_it_on_the_same_k_points": {"sizes_of_spin_moments_μB": {"Fe": 3.61}}, "list_of_orders": [{"order": "the ground state's order (spins opposed in none of the Fe–Fe pairs at 6.16 Å and half at 6.26 Å)", "energy_meV_per_magnetic_atom": -1.3}, {"order": "spins opposed in all of the Fe–Fe pairs at 6.16 Å and half at 6.26 Å", "energy_meV_per_magnetic_atom": -1.3}, {"order": "spins opposed in none of the Fe–Fe pairs at 6.16 Å and all at 6.26 Å", "energy_meV_per_magnetic_atom": -1.1}, {"order": "spins opposed in all of the Fe–Fe pairs at 6.16 Å and none at 6.26 Å", "energy_meV_per_magnetic_atom": -0.9}, {"order": "parallel spins", "energy_meV_per_magnetic_atom": 0}]}, "ground_state": {"method": "r²SCAN+U+rVV10", "program": "dft", "energy_above_hull_meV_per_atom": 30}, "notes_on_the_results": {"notes": ["By their coarse meshes of k-points, the list's energies can be several meV off.", "Spins are parallel out to 6.16 Å, and opposed in half of the Fe–Fe pairs at 6.26 Å and in half at 8.78 Å. The spins form alternating (100) layers, 6.3 Å apart. With its spins parallel, the net moment is 4.00 μB per formula unit, which counts the spin outside the spheres too.", "This is the lowest state found from seven collinear starts. The list's distances and energies, per Fe, are from rougher runs with fewer k-points, on the structure relaxed from parallel spins. With the full k-points, and relaxed only where that promised a gain, this state lies 1.3 meV per Fe below parallel spins. Relaxing this order promised next to no gain, so its structure is the one to which the parallel start relaxed. The list leaves out further states, from −0.1 up.", "The electrons with a U may settle in several states, and this is the lowest that a search found in this cell."]}}